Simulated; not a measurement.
{"formula": "Ba3SrSb2O9", "space_group": "P-1", "property": "point defect", "of": {"defect": "K on Ba's site", "site": ["Ba", "2i", 0.3567, 0.6781, 0.5976]}, "method": {"name": "HSE06 supercell at one k-point, with the atoms held where r²SCAN left them after a search in PBEsol, and corrected for its size", "program": "VASP 6.6.1, with our DFT code for the band gap and the permittivities, and pydefect 0.10.1 for the correction", "known_error": "Only two deep acceptors' levels were checked, which were 0.06 and 0.13 eV deeper than measured; it binds localised holes less deeply than our study in r²SCAN, by up to 2 eV in the widest gaps."}, "notes": ["Charges from +1 to −1 were calculated, in a supercell of 90 atoms whose images lie 10.6 Å apart. There, at one mean-value k-point, away from Γ, VASP relaxed twelve defect structures with PBEsol, and then, with r²SCAN, the best at each charge that the defect held. A relaxation stops, often at its first step in the second functional, once it is predicted to gain under 4 meV more in the first or 8 meV in the second, and that gain is counted. One that runs out of steps may have up to 50 meV left. The size correction (after Kumagai and Oba) uses a static permittivity of 16 to 28 by axis. Of three sites it is on the one that is lowest at a charge of −1, by 0.01 and 0.14 eV in PBEsol. Its other charges were started only there, and on another site its levels may differ.", "VASP then ran HSE06 on three of the defect's structures and on the perfect cell, with the atoms held. Those are the states that were stable in r²SCAN or might become so, and the hybrid hasn't tested any other charge. The valence-band top is the perfect cell's highest level, moved by r²SCAN's step from its k-point to the true top, and the gap of 5.1 eV is HSE06's by our DFT code. These values leave out spin–orbit coupling, which hardly changes the ground state's gap.", "This K has no valence electron left to give once the defect's charge is −1, so at +1 the further holes are on the host's atoms. Only the nearest neighbours are listed, so longer bonds may be left out.", "The remaining notes are on the crystal's structure and ground state.", "The gap in r²SCAN is typically 20 to 30% too narrow, by our tests."], "caution": "Some of these results are doubtful; see the notes after them.", "values": {"host_band_gap_eV": 5.12, "stable_charges": [1, 0, -1], "further_charges_may_be_stable": true, "transition_levels": [{"charges": "+1/0", "above_valence_band_eV": 0.48, "below_conduction_band_eV": 4.64}, {"charges": "0/-1", "above_valence_band_eV": 0.73, "below_conduction_band_eV": 4.4}]}, "structure": {"cell": {"a": 6.114, "b": 6.118, "c": 15.173, "alpha": 90.17, "beta": 91.99, "gamma": 119.79}, "sites": [["Ba", "2i", 0.0115, 1.005, 0.2498], ["Ba", "2i", 0.3087, 0.6465, 0.9067], ["Ba", "2i", 0.3567, 0.6781, 0.5976], ["Sr", "1a", 0, 0, 0], ["Sr", "1b", 0, 0, 0.5], ["Sb", "2i", 0.3087, 0.6493, 0.344], ["Sb", "2i", 0.3591, 0.6874, 0.1562], ["O", "2i", 0.0542, 0.5641, 0.2346], ["O", "2i", 0.0815, 0.327, 0.3939], ["O", "2i", 0.1761, 0.8421, 0.3981], ["O", "2i", 0.1774, 0.3999, 0.0767], ["O", "2i", 0.2756, 0.908, 0.0906], ["O", "2i", 0.3131, 0.1996, 0.891], ["O", "2i", 0.4151, 0.2602, 0.5713], ["O", "2i", 0.4378, 0.486, 0.2544], ["O", "2i", 0.5151, 0.9468, 0.2612]], "relaxed_in": "r²SCAN", "starting_structure": "a measured one from the Crystallography Open Database"}, "ground_state": {"method": "r²SCAN", "program": "our DFT code", "energy_above_hull_meV_per_atom": 0, "magnetic_order": "none"}, "notes_on_the_results": {"notes": ["As the Fermi level rises through the gap, the defect's charge goes from +1 to 0, then −1. (+1/0) lies 0.48 eV above the valence-band top and 4.64 eV below the conduction-band bottom. (0/−1) lies 0.73 eV above the valence-band top and 4.40 eV below the conduction-band bottom.", "Counting from the valence-band top, the study from r²SCAN's energies, in the same gap, has (0/−1) at 1.19 eV. That study's energy at a charge of 0 isn't plain r²SCAN's, whose self-interaction tends to spread a carrier. The trapped hole's energy is taken from its orbital, as calculated in the same structure without that carrier.", "At a charge of −1, it has 7 O at 2.79 to 3.30 Å, where Ba had 7 O at 2.67 to 3.23 Å. At a charge of 0, with one unpaired electron and 91% of the atoms' spin on two O, it has 11 O at 2.87 to 3.49 Å, where Ba had 11 O at 2.67 to 3.61 Å. At a charge of +1, it has 8 O at 2.65 to 3.09 Å, where Ba had 7 O at 2.67 to 3.23 Å, and lies 0.3 Å off the site, and 2 O atoms have moved 0.7 to 1.0 Å off their sites, and two O have formed a bond of 1.53 Å.", "With self-interaction taken out, the study in r²SCAN traps a hole 1.19 eV from the valence-band top, at a charge of 0. Methods can differ by half an eV or more on such a carrier, even on one structure.", "No starting structure put a second hole into the first one's distortion, so a state with two may lie lower than any here, which would deepen its level or add one.", "In the study in r²SCAN, the last hole at a charge of +1 is bound hardly more deeply, if at all, than one that traps itself in the perfect crystal, which gains 0.89 eV with its self-interaction avoided. So it may belong or pass to the host, and that charge may not be stable. HSE06 often makes so wide a gap too narrow, by a few tenths of an eV or, in the widest, by over 2 eV, so levels may lie further from one edge or both than is given, and one just inside the true gap may be missed."]}, "run_times": {"this_property": ["Our DFT code, r²SCAN single point (30 atoms, 24 k-points): 8 s on 16 vCPUs (Intel Xeon).", "Our DFT code, HSE06 single point with band energies (30 atoms, 12 k-points, bands at 4 k-points): 5.0 min on 16 vCPUs (Intel Xeon).", "Our DFT code, r²SCAN single point with band energies (30 atoms, 50 k-points, bands at 4 k-points): 22 s on 16 vCPUs (Intel Xeon).", "Our DFT code, r²SCAN DFPT Γ-point phonons, permittivity and Born charges with their ground state (30 atoms, 24 k-points, further k-points of its own for the field's response): 2.7 min on 16 vCPUs (AMD EPYC).", "pydefect, finite-size charge corrections, 23 runs: 2 to 3 s each on 4 vCPUs, summing to 58 s.", "Its runs, timed or not, include those on the perfect crystal, and the semilocal search for the defect's structures."]}}